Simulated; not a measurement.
{"formula": "LiV3O8", "space_group": "P2_1/m", "property": "the electronic and static permittivities, Born charges and optical vibrations at Γ", "method": {"name": "the dielectric response, starting from the crystal as relaxed in PBE0", "program": "our DFT code", "run_in": "PBE0", "as_run": ["Our DFT code calculated the response to a field and the vibrations at Γ by perturbation theory in PBE0, for the relaxed crystal. The force constants come from a coarser k-mesh than usual, and are corrected by the change that r²SCAN shows between the two."], "by_quantity": ["birefringence: PBE0, of the electrons alone, at long wavelengths; in size", "refractive index: PBE0, of the electrons alone, at long wavelengths"], "in_general": "Perturbation theory gives the electronic permittivity and, except in most magnets, the Born charges. Where it can't take the ground state's functional, another stands in. Harmonic vibrations give the ions' part. Against measurements, r²SCAN's electronic permittivity was typically 5% off (HSE06's 2%), at worst 31% high or 66% low, and the top frequency 3%. Across 120 crystals, r²SCAN's static permittivity was typically 4% off below 20, and 21% above. Our DFT code gives the electrons' response and force constants. A repeat uses VASP. Our own scripts take slopes where runs give only forces or Berry phases, impose symmetry and sum rules, find the modes, and apply Gonze and Lee's formulas."}, "notes": ["Our DFT code calculated the response to a field and the vibrations at Γ by perturbation theory in PBE0, for the relaxed crystal. The force constants come from a coarser k-mesh than usual, and are corrected by the change that r²SCAN shows between the two."], "caution": "Some of these results are doubtful; see the notes after them.", "structure": {"cell": {"a": 6.775, "b": 3.542, "c": 11.753, "beta": 105.1}, "sites": [["Li", "2e", 0.1771, 0.25, 0.1811], ["V", "2e", 0.6937, 0.25, 0.0371], ["V", "2e", 0.7306, 0.25, 0.3095], ["V", "2e", 0.8753, 0.25, 0.5826], ["O", "2e", 0.0499, 0.25, 0.4268], ["O", "2e", 0.1823, 0.25, 0.6753], ["O", "2e", 0.3944, 0.25, 0.9614], ["O", "2e", 0.5067, 0.25, 0.2268], ["O", "2e", 0.6776, 0.25, 0.4533], ["O", "2e", 0.7724, 0.25, 0.6886], ["O", "2e", 0.8178, 0.25, 0.939], ["O", "2e", 0.8655, 0.25, 0.1716]], "relaxed_in": "PBE0", "starting_structure": "a calculated one from the Materials Project"}, "values": {"electronic_permittivity": 4.44, "static_permittivity": null, "refractive_index": 2.107, "birefringence": 0.437, "lowest_optical_vibration_at_Γ_in_cm⁻¹": -66, "highest_vibration_at_Γ_without_the_longitudinal_shift_in_cm⁻¹": 1117, "highest_vibration_at_Γ_with_the_longitudinal_shift_in_cm⁻¹": 1119}, "notes_on_the_results": {"notes": ["Electronic permittivity ε∞, with the ions held: 5.14 along b, and from 3.35 to 4.82 in the plane of a and c, with a mean of 4.44. Well below the gap and above the vibrations, the mean gives a refractive index of 2.107, and the birefringence is 0.437.", "Born charges in e, as means over directions, with their range over an element's sites: Li +1.48, V +4.76 to +5.57, O −2.79 to −1.42.", "The static permittivity is too unsure to count as a result. A vibration at Γ is imaginary, at 66i cm⁻¹, so in PBE0 the crystal would distort, unless zero-point motion or heat holds it. The ions' response holds only at a minimum. Moving the atoms along the vibration at 66i cm⁻¹ would lower the space group to P-1. From the electrons and the real vibrations alone, the static permittivity would be 53.5 along b, and from 7.59 to 35.1 in the plane of a and c, with a mean of 32.1.", "Optical vibrations at Γ, without the longitudinal shift, run from 66i to 1117 cm⁻¹, and number 69. Other imaginary ones lie at 65i cm⁻¹. The lowest one's kinetic energy is 96% Li, and the highest one's 74% O and 26% V. With the field that a long polar wave brings, the highest frequency in any direction is 1119 cm⁻¹."], "on_the_method": {"caveats": ["The static permittivity is too unsure to count as a result. A vibration at Γ is imaginary, at 66i cm⁻¹, so in PBE0 the crystal would distort, unless zero-point motion or heat holds it.", "Other imaginary ones lie at 65i cm⁻¹."]}}, "run_times": {"this_calculation": ["Our DFT code, PBE0 DFPT Γ-point phonons with their ground state (24 atoms, 18 k-points): 87 min on 16 vCPUs (Intel Xeon).", "Our DFT code, r²SCAN DFPT Γ-point phonons with their ground state, 2 runs (24 atoms): 29 s (18 k-points) and 63 s (60 k-points) on 16 vCPUs (Intel Xeon).", "Our DFT code, PBE0 single point (24 atoms, 18 k-points): 31 s on 16 vCPUs (Intel Xeon).", "Our DFT code, PBE0 DFPT permittivity and Born charges with their ground state (24 atoms, 18 k-points): 5.6 min on 16 vCPUs (AMD EPYC).", "Together these used 25 vCPU-hours."]}}